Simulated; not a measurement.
{"formula": "Ni3Si", "space_group": "Pm-3m", "property": "electric field gradients and quadrupole couplings", "method": {"name": "r²SCAN", "program": "our DFT code", "known_error": "In our tests on 74 crystals, 83 quadrupole couplings of various elements lay typically 10% from the measured ones, and within 25% four times in five, though small ones can be far off."}, "notes": ["The gradients are for atoms at rest. Vzz is the tensor's principal value of largest size. A coupling is the size of eQVzz/h, for the isotope's tabulated quadrupole moment Q (Stone, IAEA, INDC(NDS)-0833, 2021).", "The gradient at Ni is less sure than the known error says. In our repeats of gradients over 0.3 × 10²¹ V/m² that passed our other checks, our DFT code's and VASP's sizes differed by over a quarter at 17 of 48 sites of Ni and 12 of 44 of Ir, against 4% of all others."], "caution": "The crystal's structure or ground state is in some doubt; see the notes after the results.", "values": {"sites": {"Ni": {"Vzz_1e21_V_per_m2": -5.1, "asymmetry": 0.0, "Vzz_axis": "along ⟨100⟩", "isotope": "61Ni", "quadrupole_coupling_size_MHz": 20.0, "highest_NQR_line_MHz": 9.98}, "Si": {"Vzz_1e21_V_per_m2": 0.0}}}, "structure": {"cell": {"a": 3.464}, "sites": [["Ni", "3c", 0, 0.5, 0.5], ["Si", "1a", 0, 0, 0]], "relaxed_in": "r²SCAN", "starting_structure": "a calculated one from the Materials Project"}, "ground_state": {"method": "r²SCAN", "program": "our DFT code", "energy_above_hull_meV_per_atom": 0, "magnetic_order": "none"}, "notes_on_the_results": {"notes": ["By Löwdin's projections, Ni's d orbitals hold 8.87 electrons, and dxy + dx²−y² − (dxz + dyz)/2 − dz² is −0.04, with z along the axis of Vzz. These counts move charge from anions to cations, so they compare only between sites with like neighbours, and to about 0.03 electron. A positive imbalance makes Vzz more positive, but uneven p orbitals, which aren't counted, often outweigh it.", "The remaining notes are on the crystal's structure and ground state.", "Learned potentials relaxed some other structures of this formula and put them higher, and DFT didn't calculate them, so one may still be lower."]}, "run_times": {"this_property": ["Our DFT code, r²SCAN single point with electric field gradients, 2 runs (4 atoms): 8 s (9,826 k-points) and 14 s (24,334 k-points) on 4 vCPUs (AMD EPYC).", "Our DFT code, r²SCAN single point (4 atoms, 5,324 k-points): 6 s on 4 vCPUs (AMD EPYC).", "Together these used 1.9 vCPU-minutes."]}}